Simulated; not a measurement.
{"formula": "SrB2S4", "space_group": "R-3", "property": "quasiparticle band gap", "method": {"name": "G₀W₀ from r²SCAN, without phonons or spin–orbit coupling, but for the values that name the coupling", "program": "dft", "known_error": "In our tests on 44 semiconductors without heavy atoms, none an oxide, G₀W₀ from r²SCAN missed the measured band gap by 0.15 eV on average, and was more often too wide."}, "notes": ["For the gap with spin–orbit coupling, each band edge is moved as the coupling moves it in r²SCAN.", "Excitons absorb light below this gap: by some tens of meV in a covalent semiconductor, by up to several tenths of an eV in an oxide, and by 1 to 4 eV where molecular ions or separate groups, such as NO₂⁻ or VO₄³⁻, hold them.", "The DFT code gives the quasiparticle levels, and our own scripts extrapolate them in plane waves and k-points and interpolate them onto a denser mesh of k-points.", "Coordinates of k are in the reciprocal axes of the conventional cell.", "The remaining notes are on the crystal's structure and ground state.", "A real form can lie above another if it is made at high pressure or temperature. DFT can also misrank two forms, as r²SCAN puts rutile above anatase, and hcp Co above bcc."], "values": {"band_gap_eV": 4.75, "gap_type": "direct", "valence_top_at": "zone-boundary point k = (0, 0.5, 1)", "conduction_bottom_at": "zone-boundary point k = (0, 0.5, 1)", "least_direct_gap_eV": 4.75, "numerical_error_eV": 0.06, "quasiparticle_weight_at_valence_top": 0.77, "quasiparticle_weight_at_conduction_bottom": 0.8, "gap_between_the_same_states_in_r²SCAN_eV": 3.32, "gap_between_the_same_states_with_bare_exchange_eV": 10.1, "band_gap_with_spin_orbit_eV": 4.75, "least_direct_gap_with_spin_orbit_eV": 4.75}, "structure": {"cell": {"a": 8.687, "c": 21.778}, "sites": [["Sr", "3a", 0, 0, 0], ["Sr", "6c", 0, 0, 0.1937], ["B", "18f", 0.0333, 0.2159, 0.5816], ["S", "18f", 0.0353, 0.2305, 0.4146], ["S", "18f", 0.0437, 0.28, 0.9072]], "relaxed_in": "r²SCAN", "starting_structure": "a measured one from the Crystallography Open Database"}, "ground_state": {"method": "r²SCAN", "program": "dft", "energy_above_hull_meV_per_atom": 13, "band_gap_eV": 3.32, "magnetic_order": "none"}, "notes_on_the_results": {"notes": ["On 16 k-points, with the screening and the empty bands cut off at 100 eV, G₀W₀'s gap is an unconverged 4.60 eV. Extrapolating the mesh, from 8 and 16 points, changes that by −0.01 eV. Extrapolating the basis, by runs with harder PAW files and cutoffs of up to 260 eV on a coarser mesh, and by a remainder that is fitted to higher cutoffs in small cells, changes it by +0.16 eV. The numerical error is about ±0.06 eV, mostly from the basis.", "Spin–orbit coupling changes r²SCAN's gap by under 0.02 eV.", "The remaining notes are on the crystal's structure and ground state.", "The crystal lies 13 meV per atom above another structure of this formula, a measured one (COD 4027828) in space group P2_1/c."]}, "run_times": {"this_property": ["G₀W₀@r²SCAN quasiparticle energies with their ground state, 3 runs (21 atoms): from 16 s (1 k-point, 2,343 bands, 165 eV screening cutoff) to 21 s (16 k-points, 1,137 bands, 100 eV screening cutoff) on 16 vCPUs (AMD EPYC), summing to 54 s.", "G₀W₀@r²SCAN quasiparticle energies with their ground state, 2 runs (21 atoms, 1 k-point): 22 s (1,137 bands, 100 eV screening cutoff) and 23 s (1,219 bands, 105 eV screening cutoff) on 4 vCPUs.", "G₀W₀@r²SCAN quasiparticle energies with their ground state (21 atoms, 1 k-point, 4,576 bands, 260 eV screening cutoff): 63 s on 60 vCPUs (Intel Xeon).", "r²SCAN single point with band energies (21 atoms, 3×3×3 k-mesh, bands at 2 k-points): 13 s on 4 vCPUs (Intel Xeon).", "r²SCAN+SOC single point with band energies (21 atoms, 3×3×3 k-mesh, with a search for the band edges over many further k-points): 15 s on 16 vCPUs (AMD EPYC).", "Together these used 85 vCPU-minutes."]}}